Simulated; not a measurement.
{"formula": "CaY2ScBi4", "space_group": "P2/m", "property": "Bader charges", "method": {"name": "r²SCAN+rVV10, with Bader's analysis of the density", "program": "our DFT code", "known_error": "In our tests on over 100 crystals, our DFT code's and VASP's mean charges of an element differed by 0.01 e in the median, and by about 0.3 e at most, in perchlorates, where our DFT code's match a calculation with all the electrons."}, "notes": ["A Bader charge is not an oxidation state: in a salt it's usually smaller, and in an alloy it also counts how the atoms share the space.", "Our own script averages the atoms' charges, and gives any maximum of the density on a bond between two like atoms of a non-metal or metalloid to those atoms.", "Electrons between the atoms, as in an electride, count as an atom's unless the density has a maximum there.", "The values leave out spin–orbit coupling."], "values": {"mean_charges_e": {"Ca": 1.37, "Y": 1.69, "Sc": 1.57, "Bi": -1.58}, "mean_basin_volumes_Å3": {"Ca": 14.6, "Y": 17.6, "Sc": 13.4, "Bi": 45.2}}, "structure": {"cell": {"a": 7.621, "b": 4.402, "c": 7.705, "beta": 109.23}, "sites": [["Ca", "1a", 0, 0, 0], ["Y", "1e", 0.5, 0.5, 0], ["Y", "1g", 0.5, 0, 0.5], ["Sc", "1f", 0, 0.5, 0.5], ["Bi", "2m", 0.2412, 0, 0.7383], ["Bi", "2n", 0.2485, 0.5, 0.2594]], "relaxed_in": "r²SCAN+rVV10", "starting_structure": "a calculated one from the Alexandria database"}, "ground_state": {"method": "r²SCAN+rVV10", "program": "our DFT code", "energy_above_hull_meV_per_atom": 50, "magnetic_order": "none"}, "run_times": {"this_property": ["Our DFT code, r²SCAN+rVV10 single point with Bader charges (8 atoms, 384 k-points): 16 s on 16 vCPUs (AMD EPYC)."]}}